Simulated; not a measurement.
{"formula": "BaZnSe2", "space_group": "Pnma", "property": "relaxed structure and formation energy", "method": {"name": "r²SCAN+rVV10", "program": "dft"}, "notes": ["A learned potential took the relaxation's first steps, and DFT finished it. No distortion of lower symmetry was looked for, except any that an order of spins or orbitals brings, so the crystal may be unstable against one.", "The hull is built from a list of measured and predicted phases of these elements, in the same method. Most of those were relaxed by a learned potential and then loosely by DFT, which in a few left the potential's cell as it was.", "A label such as Se1 counts that element's sites, in the structure's order.", "The formation energy is relative to bcc Ba, hcp Zn and trigonal Se.", "The gap in r²SCAN+rVV10 is typically 20 to 30% too narrow, by our tests."], "structure": {"cell": {"a": 7.191, "b": 4.206, "c": 15.316}, "sites": [["Ba", "4c", 0.0472, 0.25, 0.1557], ["Zn", "4c", 0.3903, 0.25, 0.9366], ["Se", "4c", 0.2246, 0.25, 0.5193], ["Se", "4c", 0.272, 0.25, 0.7935]], "relaxed_in": "r²SCAN+rVV10", "before_relaxation": {"source": "a calculated one from the Alexandria database", "space_group": "Pnma", "cell": {"a": 7.326, "b": 4.279, "c": 15.507}, "sites": [["Ba", "4c", 0.0491, 0.25, 0.1568], ["Zn", "4c", 0.389, 0.25, 0.936], ["Se", "4c", 0.2216, 0.25, 0.52], ["Se", "4c", 0.2665, 0.25, 0.793]]}}, "values": {"formation_energy_eV_per_atom": -1.558, "energy_above_hull_meV_per_atom": 67, "cohesive_energy_eV_per_atom": 3.89, "band_gap_eV": 2.23, "gap_is_direct": true, "least_direct_gap_eV": 2.23, "density_g_per_cm3": 5.17, "volume_Å3_per_atom": 28.95, "magnetic_order": "none", "dimensions_of_bonding": 3, "is_polar": false, "nearest_neighbours_Å": {"Zn–Se": 2.35, "Ba–Se": 3.21}, "neighbours": {"Ba": "7 Se at 3.21 to 3.54 Å", "Zn": "4 Se (1 at 2.35, 1 at 2.50 and 2 at 2.59 Å) [ZnSe₄ tetrahedron, uneven bonds, angles 100 to 127°]", "Se1": "3 Zn (1 at 2.50 and 2 at 2.59 Å) and 3 Ba (2 at 3.39 and 1 at 3.54 Å)", "Se2": "1 Zn at 2.35 Å and 4 Ba (2 at 3.21 and 2 at 3.25 Å)"}, "shortest_distances_of_other_pairs_Å": {"Zn–Zn": 3.27}, "lowest_mixture_of_other_formulas": [{"formula": "Ba2ZnSe3", "space_group": "Pnma", "share_of_atoms": 0.75, "formation_energy_eV_per_atom": -1.89, "structure_is_from": "the Materials Project"}, {"formula": "ZnSe", "space_group": "F-43m", "share_of_atoms": 0.25, "formation_energy_eV_per_atom": -0.828, "structure_is_from": "the Materials Project"}], "energy_above_that_mixture_meV_per_atom": 67}, "notes_on_the_results": {"notes": ["Through its 7 Se, Ba shares faces with 2 Ba, edges with 4 Ba and 3 Zn, and corners with 4 Ba and 7 Zn. Through its 4 Se, Zn shares edges with 3 Ba and 2 Zn, and corners with 7 Ba and 2 Zn (Zn–Se–Zn 109°).", "Another structure of this formula, one built by analogy with a form of BaHgSe₂, in space group Pmc2_1, lies 28 meV per atom above the crystal.", "No moments survive from a start with parallel spins.", "The band gap is direct, at Γ."], "on_the_method": {"known_error": "On compounds with a large volume per atom in our tests, it missed measured formation enthalpies by 0.06 eV per atom and volumes by 1.7% on average. Its competing phases and elements may have used any of our builds. Put on one zero, their energies agreed within 0.13 meV per atom in nine of ten, but about one magnetic run in fifty ended in another state."}}, "run_times": {"relaxation_and_ground_state": ["The learned potential PET-MAD, first guess at the structure, which DFT may not use (16 atoms): 10 s on 4 vCPUs (AMD EPYC).", "r²SCAN+rVV10 single point (16 atoms, 24 k-points, spin-polarised): 26 s on 4 vCPUs (AMD EPYC).", "r²SCAN+rVV10 single point (16 atoms, 84 k-points): 8 s on 16 vCPUs (AMD EPYC).", "r²SCAN+rVV10 relaxation (16 atoms, 24 k-points, 6 steps): 9 s on 16 vCPUs (AMD EPYC).", "r²SCAN+rVV10 single point with band energies (16 atoms, 24 k-points, bands at 44 k-points): 9 s on 16 vCPUs (AMD EPYC).", "r²SCAN+rVV10 single point with band energies (16 atoms, 24 k-points, bands at 11 k-points): 19 s on 4 vCPUs (AMD EPYC).", "Together these used 11 vCPU-minutes."]}}